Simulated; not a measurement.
{"formula": "Tl3Mn2ZrTe6", "space_group": "C2/m", "property": "relaxed structure and formation energy", "method": {"name": "r²SCAN+rVV10", "program": "our DFT code"}, "notes": ["A learned potential took the relaxation's first steps, and DFT finished it. No distortion of lower symmetry was looked for, except any that an order of spins or orbitals brings, so the crystal may be unstable against one.", "The values with spin–orbit coupling rest on a further run, with no atom moved and the spins started along c. All the others leave it out. In our tests on six compounds, our DFT code and VASP differed by 0.01 eV per atom on average in the coupling's effect on the formation energy.", "The hull is built from a list of measured and predicted phases of these elements, in the same method. Most of those were relaxed by a learned potential and then loosely by DFT, which in a few left the potential's cell as it was.", "In our tests the cohesive energies of 22 transition metals missed by 0.4 eV per atom on average, and a compound carries its elements' errors in proportion.", "Without spin–orbit coupling, which lowers free atoms of Tl, Pb, Bi and Po, the cohesive energy is too high.", "The states at the Fermi level are averaged over about 0.1 eV.", "A label such as Tl1 counts that element's sites, in the structure's order.", "Our list of phases has no other structure of this formula, so none was compared.", "r²SCAN+rVV10 can give a metal moments that are too large, or that the real one lacks, and can choose the wrong order."], "values": {"formation_energy_eV_per_atom": -0.578, "energy_above_hull_meV_per_atom": 19, "cohesive_energy_eV_per_atom": 3.49, "band_gap_eV": 0.0, "states_at_fermi_level_per_eV_per_atom": 0.3, "unenhanced_sommerfeld_coefficient_mJ_per_K2_per_mol_of_atoms": 0.7, "density_g_per_cm3": 7.33, "volume_Å3_per_atom": 29.83, "magnetic_order": "ferromagnetic", "kind_of_order_is_decided_in_this_method": true, "net_moment_μB_per_formula_unit": 9.27, "formation_energy_with_spin_orbit_eV_per_atom": -0.548, "band_gap_with_spin_orbit_eV": 0.0, "states_at_fermi_level_with_spin_orbit_per_eV_per_atom": 0.3, "dimensions_of_bonding": 3, "is_polar": false, "nearest_neighbours_Å": {"Mn–Te": 2.88, "Zr–Te": 2.91, "Tl–Te": 3.33}, "neighbours": {"Tl1": "6 Te (2 at 3.34 and 4 at 3.36 Å) [TlTe₆ octahedron, angles 77 to 103°]", "Tl2": "6 Te (2 at 3.33, 2 at 3.35 and 2 at 3.37 Å) [TlTe₆ octahedron, angles 77 to 105°]", "Mn": "6 Te (2 at 2.88 and 4 at 2.89 Å) [MnTe₆ octahedron, angles 86 to 93°]", "Zr": "6 Te (2 at 2.91 and 4 at 2.92 Å) [ZrTe₆ octahedron, angles 87 to 93°]", "Te1": "2 Mn at 2.89 Å, 1 Zr at 2.91 Å and 3 Tl (2 at 3.33 and 1 at 3.34 Å)", "Te2": "2 Mn at 2.88 and 2.89 Å, 1 Zr at 2.92 Å and 3 Tl (1 at 3.35, 1 at 3.36 and 1 at 3.37 Å)"}, "lowest_mixture_of_other_formulas": [{"formula": "Tl2ZrTe3", "space_group": "P2_1/m", "share_of_atoms": 0.5, "formation_energy_eV_per_atom": -0.715, "structure_is_by_analogy": true}, {"formula": "TlMnTe2", "space_group": "R-3m", "share_of_atoms": 0.333, "formation_energy_eV_per_atom": -0.436, "structure_is_from": "Alexandria"}, {"formula": "MnTe", "space_group": "P4/nmm", "share_of_atoms": 0.167, "formation_energy_eV_per_atom": -0.568, "structure_is_from": "our own calculations"}], "energy_above_that_mixture_meV_per_atom": 19}, "structure": {"cell": {"a": 7.272, "b": 12.598, "c": 8.179, "beta": 107.18}, "sites": [["Tl", "2a", 0, 0, 0], ["Tl", "4g", 0, 0.3382, 0], ["Mn", "4h", 0, 0.1679, 0.5], ["Zr", "2d", 0, 0.5, 0.5], ["Te", "4i", 0.2302, 0, 0.702], ["Te", "8j", 0.236, 0.3318, 0.7044]], "relaxed_in": "r²SCAN+rVV10", "before_relaxation": {"source": "a calculated one from the Alexandria database", "space_group": "C2/m", "cell": {"a": 7.276, "b": 12.596, "c": 8.362, "beta": 106.96}, "sites": [["Tl", "2a", 0, 0, 0], ["Tl", "4g", 0, 0.3395, 0], ["Mn", "4h", 0, 0.1684, 0.5], ["Zr", "2d", 0, 0.5, 0.5], ["Te", "4i", 0.2239, 0, 0.695], ["Te", "8j", 0.236, 0.3299, 0.699]]}}, "notes_on_the_results": {"notes": ["Through its 6 Te, each Tl shares edges with 6 Tl, 4 Mn and 2 Zr, and corners with 4 Mn and 2 Zr. Through its 6 Te, Mn shares edges with 6 Tl, 3 Mn and 3 Zr, and corners with 6 Tl. Through its 6 Te, Zr shares edges with 6 Tl and 6 Mn, and corners with 6 Tl.", "The formation energy is relative to hcp Tl, antiferromagnetic δ-Mn (lower in r²SCAN+rVV10 than its usual form), ω-Zr (lower in r²SCAN+rVV10 than its usual form) and trigonal Te.", "The MnTe in the mixture lies 12 meV per atom below its usual form, which is in space group P6_3/mmc (COD 1537607)."], "on_the_method": {"known_error": "On compounds with a large volume per atom in our tests, it missed measured formation enthalpies by 0.06 eV per atom and volumes by 1.7% on average. Its competing phases and elements may have used any of our builds. Put on one zero, their energies agreed within 0.13 meV per atom in nine of ten, but about one magnetic run in fifty ended in another state."}}, "run_times": {"relaxation_and_ground_state": ["The learned potential PET-OMat, first guess at the structure, which DFT may not use (12 atoms): 9 s on 4 vCPUs (AMD EPYC).", "Our DFT code, r²SCAN+rVV10 single point (12 atoms, 24 k-points, spin-polarised): 30 s on 4 vCPUs (Intel Xeon).", "Our DFT code, r²SCAN+rVV10 single point, 14 runs (spin-polarised, light settings): from 15 s to 90 s (both of those: 24 atoms, 80 k-points) on 16 vCPUs, summing to 10 min.", "Our DFT code, r²SCAN+rVV10 relaxation, 6 runs (spin-polarised): from 39 s (12 atoms, 240 k-points, 3 steps) to 5.8 min (48 atoms, 72 k-points, 5 steps) on 16 vCPUs (Intel Xeon), summing to 13 min.", "Our DFT code, r²SCAN+rVV10 single point with band energies (12 atoms, 288 k-points, bands at 215 k-points, spin-polarised): 2.6 min on 16 vCPUs (Intel Xeon).", "Our DFT code, r²SCAN+rVV10 single point with density of states (12 atoms, 4×4×4 k-mesh, 8×8×8 k-mesh for the density of states, spin-polarised): 27 s on 16 vCPUs (Intel Xeon).", "Our DFT code, r²SCAN+rVV10+SOC single point with density of states (12 atoms, 4×4×4 k-mesh, 8×8×8 k-mesh for the density of states): 2.8 min on 16 vCPUs (Intel Xeon).", "Together these used 7.8 vCPU-hours."]}}